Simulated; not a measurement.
{"formula": "Rb2CaNpTe4", "space_group": "P2/m", "property": "refractive index and optical absorption", "method": {"name": "r²SCAN+rVV10 by independent particles, moved to HSE06's gap, without excitons, local fields, phonons or spin–orbit coupling", "program": "dft", "known_error": "We have no test on magnets, and in our tests on 54 other crystals with direct gaps over 1.2 eV, it missed the refractive index measured below the gap by 3% on average."}, "notes": ["In a magnet one shift for all transitions is crude, and those within an ion's own shell, which colour many such crystals, are missing. With Np, spin–orbit coupling could lower the edge by anything from almost nothing to about 1.2 eV, and no value from this spectrum is corrected for that. If p, d or f levels of Np and Te form a band edge, spin–orbit coupling mixes them, which can brighten a weak or forbidden transition, though not one that parity forbids, and can shrink the spread between polarisations. r²SCAN+rVV10 misplaces the f levels of Np, so the transitions from or to them are unreliable.", "Spin–orbit coupling, which is left out, splits a partly filled f shell, and may change the gap and this spectrum markedly.", "The onsets share the error of HSE06's gap. We have no test on such magnets, and in our tests on four magnetic dioxides of actinides HSE06 missed the measured gap by 0.3 eV on average.", "The remaining notes are on the crystal's structure and ground state.", "A partly filled 5f shell has several states in r²SCAN, and a calculation can end in one that is up to 0.1 eV per atom above the lowest, with another gap and another ranking of the magnetic orders.", "The ground state's moments on neptunium are the spins alone, without the orbital moments that spin–orbit coupling brings. The real moments on neptunium, and their order, may be quite different, or they may vanish.", "The ground state's two gaps alone don't show whether spin–orbit coupling has inverted the bands.", "r²SCAN+rVV10 can choose the wrong magnetic order, or give one to a crystal that really has none."], "caution": "The crystal's structure or ground state is in some doubt; see the notes after the results.", "structure": {"cell": {"a": 7.965, "b": 4.566, "c": 8.723, "beta": 107.03}, "sites": [["Rb", "1a", 0, 0, 0], ["Rb", "1e", 0.5, 0.5, 0], ["Ca", "1f", 0, 0.5, 0.5], ["Np", "1g", 0.5, 0, 0.5], ["Te", "2m", 0.2465, 0, 0.7013], ["Te", "2n", 0.2738, 0.5, 0.2994]], "relaxed_in": "r²SCAN+rVV10", "starting_structure": "a calculated one from the Alexandria database"}, "values": {"refractive_index_at_long_wavelengths": 2.47, "electronic_permittivity": 6.12, "refractive_index_at_589_nm": 2.73, "refractive_index_at_589_nm_by_polarisation": {"at 50° from c": 2.44, "along b": 2.76, "at 33° from a": 2.98}, "birefringence_at_long_wavelengths": 0.281, "birefringence_at_589_nm": 0.535, "abbe_number": null, "onset_of_direct_absorption_at_1_per_μm_eV": 1.46, "onset_above_band_gap_eV": 0.33, "onset_of_direct_absorption_at_10_per_μm_eV": 1.92, "direct_absorption_at_589_nm_per_μm": 11, "efficiency_of_an_ideal_solar_cell_0.5_μm_thick_by_direct_absorption_percent": 22.4}, "ground_state": {"method": "r²SCAN+rVV10", "program": "dft", "energy_above_hull_meV_per_atom": 40, "magnetic_order": "antiferromagnetic"}, "notes_on_the_results": {"notes": ["Every transition is moved up by 0.71 eV, which makes the least direct gap 1.46 eV, as in HSE06. The band gap in HSE06 is 1.13 eV, and without phonons nothing is absorbed between the two.", "The transition across r²SCAN+rVV10's least direct gap is weak: its Kane energy 2|p|²/m is 0.06 eV, as a mean over polarisations. The first transition at that point whose mean Kane energy is 1 eV or more lies 2.32 eV higher.", "Some polarisation reaches 1 per μm at 1.46 eV, and at 1.85 eV all of them do, a spread of 0.39 eV. The first polarisation lies along a and the last nearly perpendicular to the ab plane, 85° apart.", "Up to 8 eV, the mean ε₂, smoothed by 0.1 eV, has peaks of 3.2 at 2.0 eV, 5.6 at 4.3 eV and 7.1 at 6.4 eV.", "Light of 589 nm lies above the direct gap, so the index there is the real part of a complex one, which we haven't tested and which can change fast with the wavelength. The mean index doesn't rise from 656 nm to 486, where it is 2.99 and 2.28, so it has no Abbe number.", "Sunlight (AM1.5G) offers 43.4 mA/cm² above the band gap of 1.13 eV, of which a film 500 nm thick on a mirror, with no reflection at its front, absorbs 29.5 by direct transitions. With only the radiative loss of a perfect absorber with that gap, a film's efficiency would be 22.4%. With so indirect a gap a real film also absorbs with a phonon's help, as silicon does, and could be far more efficient.", "The remaining notes are on the crystal's structure and ground state.", "In r²SCAN+rVV10, a gap as narrow as this crystal's is often half the real one, or less."]}, "run_times": {"this_property": ["HSE06 single point with band energies, 2 runs (16 atoms, 18 k-points, bands at 7 k-points, spin-polarised): 18 to 30 min each on 32 vCPUs (Intel Xeon).", "PBEsol+U single point, 2 runs (16 atoms, 6 k-points, spin-polarised): 26 s to 5.1 min each on 4 vCPUs (Intel Xeon).", "PBEsol+U search for the lowest filling of the orbitals (16 atoms, 6 k-points, spin-polarised, light settings): 3.6 min on 4 vCPUs (Intel Xeon).", "r²SCAN+rVV10 single point with independent-particle optics, 2 runs (16 atoms, 64 k-points, spin-polarised): 1.9 min (1 k-point for the optics, 62 empty bands) and 82 min (136 empty bands, k·p interpolation between the k-points) on 16 vCPUs (Intel Xeon).", "Together these used 48 vCPU-hours."]}}